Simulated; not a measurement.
{"formula": "MnFe6P4", "space_group": "P-6m2", "property": "electric field gradients and quadrupole couplings", "method": {"name": "r²SCAN", "program": "dft", "known_error": "In our tests on 74 crystals, none a known magnet or with a U, 83 quadrupole couplings lay typically 10% from the measured ones, but small ones can be far off, and in four salts with nearly degenerate d orbitals Fe's Mössbauer splittings were mostly 1.6 to 3 times too large."}, "notes": ["The gradients are for atoms at rest. Vzz is the tensor's principal value of largest size. A coupling is the size of eQVzz/h, for the isotope's tabulated quadrupole moment Q (Stone, IAEA, INDC(NDS)-0833, 2021). A site's number counts its element's sites in the structure's order.", "The gradients are those of the magnetic state, whose order, uneven filling of the orbitals or slight distortion can give a site a gradient or an asymmetry that the structure's symmetry forbids. Where it makes a site's atoms differ, the largest is given. An NQR line leaves out the hyperfine field of that order, which would split it.", "The remaining notes are on the crystal's structure and ground state.", "r²SCAN puts the magnetic metals Cr, Fe and Co too low in energy beside many of their compounds, so one that has been made can seem unstable, most of all where that element is among its competing phases.", "r²SCAN can give a metal moments that are too large, or that the real one lacks, and can choose the wrong order."], "caution": "Some of these results are doubtful; see the notes after them.", "values": {"sites": {"Mn": {"Vzz_1e21_V_per_m2": -0.11, "asymmetry": 0.0, "Vzz_axis": "along c", "isotope": "55Mn", "quadrupole_coupling_size_MHz": 0.911, "highest_NQR_line_MHz": 0.273}, "Fe1": {"Vzz_1e21_V_per_m2": -4.11, "asymmetry": 0.35}, "Fe2": {"Vzz_1e21_V_per_m2": 4.54, "asymmetry": 0.18}, "P1": {"Vzz_1e21_V_per_m2": -1.17, "asymmetry": 0.0}, "P2": {"Vzz_1e21_V_per_m2": -3.3, "asymmetry": 0.2}}}, "structure": {"cell": {"a": 6.811, "c": 3.134}, "sites": [["Mn", "1a", 0, 0, 0], ["Fe", "3j", 0.5363, 0.4637, 0], ["Fe", "3k", 0.1946, 0.8054, 0.5], ["P", "1c", "1/3", "2/3", 0], ["P", "3k", 0.8234, 0.1766, 0.5]], "relaxed_in": "r²SCAN", "starting_structure": "a calculated one from the Alexandria database"}, "ground_state": {"method": "r²SCAN", "program": "dft", "energy_above_hull_meV_per_atom": 58, "magnetic_order": "ferromagnetic"}, "notes_on_the_results": {"notes": ["At Mn, a coarser mesh of k-points changes the gradient by 7%.", "By Löwdin's projections, Mn's d orbitals hold 5.63 electrons, and dxy + dx²−y² − (dxz + dyz)/2 − dz² is −0.01, with z along the axis of Vzz. These counts move charge from anions to cations, so they compare only between sites with like neighbours, and to about 0.03 electron. A positive imbalance makes Vzz more positive, but uneven p orbitals, which aren't counted, often outweigh it.", "At Fe1, Fe2, P1 and P2, a coarser mesh of k-points may change the gradient by up to a quarter, or by 0.04 × 10²¹ V/m² where it is small."]}, "run_times": {"this_property": ["r²SCAN single point with electric field gradients, 2 runs (11 atoms, spin-polarised): 29 s (1,024 k-points) and 82 s (2,000 k-points) on 16 vCPUs (AMD EPYC).", "r²SCAN single point (11 atoms, 1,024 k-points, spin-polarised): 64 s on 16 vCPUs (AMD EPYC).", "Together these used 47 vCPU-minutes."]}}